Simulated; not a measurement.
{"material": "amorphous SiO₂/largely crystalline HfO₂ with an oxide layer of 75% Ba and 25% B", "family": "dipole layers between amorphous silica and largely crystalline hafnia", "design": {"dopant": "B", "codopant": "Ba", "share": 75}, "added_cations_1e14_per_cm2": {"B": 1.81, "Ba": 5.44}, "method": "Learned potentials made this structure. NEP89 quenched the two films, and PET-MAD relaxed them, and then, with every mass set to 25 u, melted the middle of the stack at 5000 K, held it at 3200 K for 4.5 ps, cooled it to 1400 K in 9 ps and then to 100 K, and relaxed it. r²SCAN at 500 eV (PAW, Γ point, dipole correction) then relaxed it for up to 12 steps, towards 0.12 eV/Å. Atoms tagged 0 stayed where the potentials put them, and those tagged 2 moved as one body. The undoped stacks' and crystalline oxides' values were calculated beforehand in the DFT code, with the same PAW files. A threshold shift is the vacuum step of a blank, which is the same stack with a layer of HfO₂, less this stack's.", "check_against_measurements": "This method missed its check: for six elements, differences between mean shifts were 0.32 V off, where 0.25 was allowed and predicting no change gives 0.44. That supports a large change's direction, and not its size. The other quantities are unchecked. No measured shift was compared for B. No measured shift was compared for Ba.", "limits": "There is no silicon channel, gate metal or fixed charge, and the layer was put at the interface by hand. The potentials have no explicit long-range electrostatics. PET-MAD's energies favour large dipoles more than r²SCAN's do, so it probably exaggerates differences between layers. The slab's free faces can set its gap. The melt's height is fixed by an assumed volume for each oxide, which the added thickness mostly repeats.", "note": "This is one small glass. Its step scatters from glass to glass by 0.6 to 1.2 V, depending on the layer, so only the mean of many is a prediction. A state's shares are as the DFT code divides it among the atoms, and another division would give other shares.", "zero_of_the_shifts": "The blank only adds HfO₂ to HfO₂, which should shift nothing, yet its vacuum step lies 0.26 ± 0.05 V from that of the stack with no layer, for an unknown cause. So the zero of these shifts is unsure by about that much, and those from the blank were mostly more negative than the measured ones.", "threshold_shift_of_all_cells_V": {"mean": -1.201, "standard_error": 0.093, "cells": 127, "mean_from_the_stack_with_no_layer": -0.94}, "r2SCAN": {"vacuum_step_hafnia_less_silica_eV": 0.507, "slab_gap_eV": 3.355, "highest_filled_state_shares": {"O": 0.93, "Si": 0.0, "Hf": 0.04, "Ba": 0.03, "B": 0.0}, "lowest_empty_state_shares": {"O": 0.68, "Si": 0.26, "Hf": 0.0, "Ba": 0.05, "B": 0.01}, "threshold_shift_V": -1.483, "largest_force_left_eV_per_angstrom": 0.099, "dopants": {"B": {"effective_coordination_number": 2.93, "oxygen_bond_angstrom": 1.365, "share_of_its_oxygens_on_Si": 0.83, "share_of_its_oxygens_on_Hf": 0.0}, "Ba": {"effective_coordination_number": 5.37, "oxygen_bond_angstrom": 2.699, "share_of_its_oxygens_on_Si": 0.3, "share_of_its_oxygens_on_Hf": 0.8}}, "Si_O_Si_bridges": 43, "oxygens_on_one_Si": 10, "O_O_bonds": 0}, "structure_from_the_learned_potentials": {"cell_angstrom": [10.5, 10.5, 30.0], "elements": "O O O O O O Si O Si Si Si O O O O O Si Si Si O O O O O O Si Si Si O O O Si O O O O Si O O O O Si O O O O Si Si O O Si Si O O Si O O O O O Si Si Si Si O O O Si O O O Si O O Hf O O Hf O Hf O O O Hf O Hf O O O O Hf O Hf Hf Hf Hf O O O O O O Hf O O O Hf O Hf O O O O Hf O O Hf Hf O O O Hf O O Hf O Hf O O O Hf Hf O O O Hf Hf O O O O Hf O O O O O Ba B O Ba O Ba Ba Ba O B Ba O O O", "tags": "10111001101101000101001001100010000101111001000010001111001111100101010121112212222122111221211121121122211112112222121221122112211122122111222111111111111111111", "positions_angstrom": [[7.693, 2.021, 13.092], [5.072, 6.774, 6.728], [6.055, 5.711, 10.023], [7.69, 0.361, 14.772], [0.77, 8.291, 12.283], [7.881, 7.636, 6.39], [1.552, 8.604, 6.733], [3.626, 6.875, 14.893], [4.387, 5.635, 9.906], [4.148, 9.952, 6.566], [7.539, 9.52, 11.232], [4.32, 7.295, 10.089], [2.979, 3.093, 6.635], [6.036, 3.581, 11.788], [3.766, 5.393, 8.458], [9.77, 1.144, 8.822], [4.413, 2.364, 6.866], [3.268, 6.797, 16.499], [8.202, 1.289, 9.226], [3.792, 4.525, 10.902], [1.189, 4.68, 8.217], [5.832, 3.13, 6.558], [1.815, 1.147, 12.129], [2.469, 7.542, 7.598], [9.342, 5.638, 5.669], [1.146, 6.762, 11.816], [3.437, 0.937, 12.143], [9.357, 4.074, 6.116], [6.7, 7.83, 8.582], [0.802, 9.751, 7.596], [2.503, 6.382, 12.562], [0.252, 5.694, 9.078], [4.373, 0.968, 6.018], [9.897, 6.681, 8.077], [2.63, 5.498, 6.134], [6.567, 8.225, 11.148], [3.447, 0.871, 9.02], [7.074, 10.302, 12.55], [0.614, 9.8, 10.143], [7.932, 2.408, 10.357], [1.098, 6.597, 10.186], [7.42, 2.819, 6.838], [1.883, 1.278, 8.836], [3.885, 2.449, 12.637], [0.444, 3.66, 6.028], [4.423, 2.023, 8.455], [1.805, 4.212, 6.76], [0.62, 0.262, 8.836], [3.468, 5.304, 17.039], [3.784, 10.035, 8.158], [9.432, 7.019, 6.537], [6.34, 7.835, 7.004], [3.994, 10.353, 13.1], [9.913, 4.668, 10.027], [5.962, 7.358, 9.938], [0.025, 5.656, 12.362], [8.34, 2.939, 5.43], [7.462, 1.465, 7.772], [2.051, 4.688, 14.685], [3.82, 0.687, 10.572], [4.511, 3.84, 12.198], [9.99, 4.305, 11.594], [3.051, 5.656, 13.94], [3.541, 6.37, 7.183], [8.438, 3.956, 7.514], [7.626, 10.409, 9.89], [2.795, 9.296, 5.86], [7.494, 2.972, 11.806], [5.598, 9.187, 6.44], [8.976, 8.821, 11.514], [0.24, 7.899, 5.994], [10.449, 9.508, 11.572], [7.728, 3.137, 22.552], [4.112, 2.987, 18.86], [2.381, 6.612, 20.538], [8.581, 5.185, 15.823], [7.728, 10.138, 22.552], [3.89, 1.383, 23.049], [1.175, 1.304, 20.52], [1.224, 6.632, 24.144], [7.772, 1.385, 24.509], [10.256, 6.634, 22.75], [10.256, 3.134, 22.752], [7.886, 3.296, 20.405], [2.519, 4.883, 24.52], [1.225, 3.132, 24.144], [5.407, 1.176, 17.139], [7.278, 7.704, 15.81], [9.03, 1.445, 20.93], [7.772, 4.884, 24.507], [6.479, 3.131, 24.139], [3.716, 8.4, 20.902], [9.142, 4.883, 23.036], [2.555, 2.905, 20.3], [4.98, 4.926, 18.736], [2.085, 10.036, 20.442], [0.078, 1.382, 24.565], [0.855, 5.721, 19.701], [3.566, 9.98, 18.857], [5.332, 1.382, 24.57], [1.079, 8.228, 20.477], [8.816, 0.075, 18.623], [1.225, 10.131, 24.145], [0.078, 4.884, 24.566], [2.478, 6.636, 22.563], [6.698, 1.627, 20.001], [9.694, 6.763, 20.159], [9.014, 5.011, 20.925], [4.878, 8.23, 19.148], [10.254, 10.132, 22.753], [1.006, 10.164, 18.508], [3.718, 1.264, 20.818], [5.003, 10.132, 22.757], [6.479, 6.631, 24.138], [2.519, 1.386, 24.521], [5.332, 8.381, 24.57], [7.931, 10.304, 20.338], [9.142, 1.383, 23.037], [8.864, 8.501, 20.865], [2.477, 3.137, 22.561], [7.729, 6.636, 22.552], [7.5, 6.285, 17.138], [4.163, 8.101, 17.116], [2.52, 8.385, 24.518], [3.891, 8.382, 23.047], [6.215, 6.846, 18.717], [2.361, 9.4, 17.298], [5.332, 4.882, 24.57], [7.771, 8.384, 24.506], [2.696, 0.07, 15.9], [5.07, 1.107, 19.049], [10.343, 1.59, 18.74], [0.078, 8.381, 24.566], [5.003, 3.132, 22.757], [3.724, 6.559, 19.136], [6.479, 10.131, 24.139], [9.142, 8.382, 23.036], [6.304, 4.371, 20.048], [6.131, 9.718, 19.561], [1.44, 2.985, 18.621], [5.003, 6.631, 22.755], [3.89, 4.882, 23.048], [2.477, 10.138, 22.562], [3.358, 4.751, 20.886], [10.2, 1.59, 16.784], [4.442, 4.885, 13.429], [6.2, 4.69, 17.184], [0.426, 4.953, 17.137], [7.546, 0.707, 13.504], [9.123, 6.755, 18.279], [5.214, 9.634, 15.087], [0.169, 2.868, 11.923], [3.075, 2.637, 16.22], [7.704, 2.603, 16.441], [7.999, 6.417, 13.738], [1.771, 7.478, 16.74], [0.55, 1.547, 12.11], [9.394, 9.659, 16.41], [10.126, 0.493, 12.24], [8.461, 4.241, 12.148], [8.973, 3.143, 18.733]]}, "structure_after_r2SCAN": {"cell_angstrom": [10.5, 10.5, 30.0], "elements": "O O O O O O Si O Si Si Si O O O O O Si Si Si O O O O O O Si Si Si O O O Si O O O O Si O O O O Si O O O O Si Si O O Si Si O O Si O O O O O Si Si Si Si O O O Si O O O Si O O Hf O O Hf O Hf O O O Hf O Hf O O O O Hf O Hf Hf Hf Hf O O O O O O Hf O O O Hf O Hf O O O O Hf O O Hf Hf O O O Hf O O Hf O Hf O O O Hf Hf O O O Hf Hf O O O O Hf O O O O O Ba B O Ba O Ba Ba Ba O B Ba O O O", "tags": "10111001101101000101001001100010000101111001000010001111001111100101010121112212222122111221211121121122211112112222121221122112211122122111222111111111111111111", "positions_angstrom": [[7.679, 2.022, 13.005], [5.072, 6.774, 6.728], [6.05, 5.728, 10.021], [7.618, 0.495, 14.797], [0.791, 8.304, 12.259], [7.881, 7.636, 6.39], [1.552, 8.604, 6.733], [3.56, 6.977, 14.82], [4.383, 5.653, 9.908], [4.148, 9.952, 6.566], [7.562, 9.523, 11.241], [4.316, 7.317, 10.063], [2.979, 3.093, 6.635], [6.032, 3.617, 11.758], [3.766, 5.393, 8.458], [9.77, 1.144, 8.822], [4.413, 2.364, 6.866], [3.108, 6.993, 16.408], [8.202, 1.289, 9.226], [3.785, 4.538, 10.885], [1.189, 4.68, 8.217], [5.832, 3.13, 6.558], [1.822, 1.145, 12.154], [2.469, 7.542, 7.598], [9.342, 5.638, 5.669], [1.159, 6.777, 11.788], [3.447, 0.964, 12.144], [9.357, 4.074, 6.116], [6.7, 7.83, 8.582], [0.802, 9.751, 7.596], [2.55, 6.421, 12.468], [0.252, 5.694, 9.078], [4.373, 0.968, 6.018], [9.897, 6.681, 8.077], [2.63, 5.498, 6.134], [6.578, 8.236, 11.14], [3.447, 0.871, 9.02], [7.151, 10.25, 12.598], [0.639, 9.798, 10.128], [7.925, 2.452, 10.304], [1.098, 6.615, 10.154], [7.42, 2.819, 6.838], [1.883, 1.278, 8.836], [3.88, 2.484, 12.618], [0.444, 3.66, 6.028], [4.423, 2.023, 8.455], [1.805, 4.212, 6.76], [0.62, 0.262, 8.836], [3.268, 5.515, 16.993], [3.784, 10.035, 8.158], [9.432, 7.019, 6.537], [6.34, 7.835, 7.004], [4.069, 10.375, 13.044], [9.921, 4.671, 10.024], [5.958, 7.373, 9.942], [0.049, 5.674, 12.341], [8.34, 2.939, 5.43], [7.462, 1.465, 7.772], [2.023, 4.75, 14.556], [3.812, 0.715, 10.564], [4.511, 3.875, 12.194], [10.006, 4.318, 11.6], [3.056, 5.726, 13.884], [3.541, 6.37, 7.183], [8.438, 3.956, 7.514], [7.613, 10.428, 9.904], [2.795, 9.296, 5.86], [7.492, 3.011, 11.763], [5.598, 9.187, 6.44], [9.004, 8.811, 11.445], [0.24, 7.899, 5.994], [10.468, 9.511, 11.554], [7.519, 3.401, 22.468], [3.944, 3.225, 18.792], [2.201, 6.859, 20.46], [8.442, 5.377, 15.777], [7.519, 10.402, 22.469], [3.68, 1.647, 22.966], [1.006, 1.533, 20.423], [1.015, 6.896, 24.061], [7.563, 1.649, 24.426], [10.047, 6.898, 22.667], [10.046, 3.398, 22.669], [7.719, 3.56, 20.332], [2.31, 5.147, 24.437], [1.016, 3.396, 24.061], [5.23, 1.389, 17.065], [7.14, 7.873, 15.717], [8.85, 1.708, 20.84], [7.562, 5.149, 24.424], [6.27, 3.396, 24.055], [3.514, 8.669, 20.811], [8.933, 5.148, 22.953], [2.387, 3.153, 20.224], [4.801, 5.171, 18.674], [1.913, 10.267, 20.356], [-0.131, 1.647, 24.481], [0.675, 5.974, 19.628], [3.398, 10.217, 18.738], [5.123, 1.646, 24.486], [0.882, 8.472, 20.395], [8.636, 0.315, 18.564], [1.016, 10.396, 24.061], [-0.132, 5.148, 24.483], [2.269, 6.9, 22.479], [6.532, 1.894, 19.887], [9.52, 7.034, 20.106], [8.829, 5.271, 20.832], [4.697, 8.481, 19.075], [10.045, 10.396, 22.67], [0.839, 10.372, 18.401], [3.539, 1.502, 20.725], [4.794, 10.397, 22.674], [6.269, 6.896, 24.054], [2.31, 1.65, 24.438], [5.122, 8.646, 24.486], [7.732, 10.565, 20.281], [8.933, 1.647, 22.954], [8.668, 8.766, 20.774], [2.268, 3.401, 22.478], [7.52, 6.901, 22.468], [7.336, 6.49, 17.086], [3.982, 8.303, 17.026], [2.31, 8.649, 24.435], [3.682, 8.646, 22.964], [6.036, 7.106, 18.601], [2.19, 9.598, 17.194], [5.122, 5.147, 24.486], [7.562, 8.648, 24.423], [2.513, 0.249, 15.79], [4.897, 1.344, 18.986], [10.169, 1.823, 18.689], [-0.132, 8.646, 24.483], [4.794, 3.397, 22.674], [3.55, 6.817, 19.06], [6.27, 10.396, 24.056], [8.933, 8.647, 22.953], [6.136, 4.631, 19.972], [5.944, 9.97, 19.502], [1.276, 3.219, 18.547], [4.794, 6.896, 22.672], [3.68, 5.146, 22.965], [2.268, 10.403, 22.479], [3.182, 5.005, 20.788], [10.06, 1.799, 16.731], [4.463, 4.952, 13.398], [6.032, 4.908, 17.122], [0.259, 5.182, 17.139], [7.533, 0.744, 13.506], [8.949, 7.028, 18.213], [5.163, 9.842, 15.167], [0.176, 2.872, 11.912], [2.848, 2.8, 16.24], [7.554, 2.796, 16.428], [7.843, 6.5, 13.707], [1.606, 7.677, 16.566], [0.559, 1.553, 12.11], [9.259, 9.786, 16.464], [10.131, 0.496, 12.207], [8.47, 4.263, 12.128], [8.819, 3.393, 18.652]]}, "run_times": ["melt and quench of 2 cells with the learned potential PET-MAD, 64 runs (161 atoms): 2,412 to 5,776 s each on 4 vCPUs (AMD EPYC, Intel Xeon).", "r²SCAN relaxation, 127 runs (161 atoms): 145 to 1,361 s each on 16 vCPUs (AMD EPYC, Intel Xeon).", "HSE06 single point, 4 runs (161 atoms): 415 to 1,049 s each on 16 vCPUs (AMD EPYC, Intel Xeon)."]}